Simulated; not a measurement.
{"step": "Me-amd* + H2O* → HMe-amd* + OH*", "abbreviations": {"HMe-amd": "N,N'-dimethylacetamidine, C4H10N2", "Me-amd": "N,N'-dimethylacetamidinate, C4H9N2"}, "face": "Ir(111)", "about": "Part of a network of reactions for the thermal atomic layer deposition of Ir on itself. The slab was cut from the crystal at rev-vdW-DF2's lattice (a = 3.859 Å), and is 11.1 Å thick, with its lowest 67% of atoms held. In rev-vdW-DF2's tests of this slab with Cl, CO and an adatom, a finer k-mesh than the energies' moved an energy of adsorption by up to 0.02 eV (1.0%), a wider cell (where the site was the same) by 0.05 eV (2.3%), and more held layers by 0.06 eV (2.9%), where the percentages are of those energies' mean size.", "method": "Plane-wave PAW DFT in our DFT code. rev-vdW-DF2 made the structures and vibrations, from starts that learned potentials proposed, and r²SCAN+rVV10, optB88-vdW and RPBE are single points on those structures. optB88-vdW is close kin to rev-vdW-DF2, so their agreement shows little, and RPBE has no dispersion, so it binds large fragments too weakly. A star marks what is adsorbed. Each fragment is alone in its cell on a clean face, where a film that grows is crowded and rough. Energies are electronic, with no zero-point energy unless they say so. The slab is Ir96, with its lowest 64 atoms held, in a cell of 1.03 nm² by 30 Å, with a dipole correction. Its k-mesh is 2×2 shifted for structures and 3×3 shifted for energies, which are extrapolated from a Gaussian smearing of 0.2 eV. Each energy had a search for lower electronic states. rev-vdW-DF2's also tested for a magnet, and the other methods have spin only where it found one. Wavenumbers are with the slab held still, so by the reduced mass the stretch of a bond to one of its atoms is too low, by up to about half where that atom is much the lighter. Reactants and products are each at their lowest found, and apart, from runs that aren't among those timed here. Atoms count as bonded within 1.22 times the sum of their covalent radii plus 0.1 Å, and hollows of different stacking aren't told apart.", "search": "The learned potential PET-MAD began 18 scans and 40 guesses with the bonds half made, and refined the lowest, which it also tried at 24 other places. Another learned potential climbed from 32 copies of the lowest tops. DFT tried 3 of the lowest paths, and a lower one may exist. Moves between sites and conformers are taken to be faster than the step. One calculator jumped between all these structures, which is the likely cause of any warning on its trajectory's energy.", "known_errors": ["Against 15 barriers of small molecules on Ru, Rh, Ir and NiAl, derived from measurements (three are those of functionals that match molecular beams, one of them RPBE), the mean absolute error was 0.41 eV (46% of the mean size) in rev-vdW-DF2, 0.50 (55%) in r²SCAN+rVV10, 0.35 (39%) in optB88-vdW and 0.16 (18%) in RPBE. On average rev-vdW-DF2 put the 7 from the gas 0.56 eV (77%) too low, the 5 splittings on the surface 0.29 eV (31%) too low and the 3 recombinations 0.28 eV (22%) too high. In rev-vdW-DF2, 29 differences between them of over 0.2 eV (0.87 on average) were 58% off, and 86% had the right sign. So rev-vdW-DF2 missed our pass mark (0.2 eV and 25%, with differences under 50% off and 85% right in sign). RPBE met it. Trends between faces are barely tested. No measured case had a halogen, a precursor or a large ligand, or was on Mo or a silicide.", "A random 162 steps were searched again on PET-MAD alone, about three times as hard and from another seed. In rev-vdW-DF2 its top was over 0.1 eV lower (about 14% of a typical barrier) in 24, and that much higher in 11. Only 10 of the lower ones were converged saddles that lead to the products, and those were at most 0.5 eV lower.", "As a test of the program alone, VASP made r²SCAN+rVV10 single points on the same structures for 1099 steps of smaller fragments without spin. Its barriers differed from our DFT code's by a mean 0.004 eV (0.6% of their mean size), and by at most 0.03."], "outcome": "The top is a saddle that was converged on DFT's forces, with a negative curvature along its mode. DFT relaxations from its two sides gave the structures before and after it. Those could stop at 0.05 eV/Å, so either may be a shelf and no true minimum.", "top_above_the_reactants_eV": {"rev-vdW-DF2": 0.35, "r²SCAN+rVV10": 0.37, "optB88-vdW": 0.41, "RPBE": 0.81, "range": "0.46 eV, 95% of their mean size (0.06 eV without RPBE)"}, "reaction_energy_eV": {"rev-vdW-DF2": 0.37, "r²SCAN+rVV10": 0.34, "optB88-vdW": 0.44, "RPBE": 0.82, "range": "0.48 eV, 97% of their mean size (0.10 eV without RPBE)", "signs": "agree"}, "rates": {"about": "By transition-state theory, at kT/h over the highest in free energy of the top and the two sides, with no tunnelling, diffusion or count of equivalent paths. Where two fragments meet, a constant is per site, and is to be multiplied by both coverages. The adsorbate's atoms vibrate harmonically on a rigid slab, with imaginary modes and those under 50 cm⁻¹ raised to that, which understates the entropy of what is loosely bound.", "°C": [200, 300, 400], "forward": {"rev-vdW-DF2_zero_point_change_to_the_top_eV": -0.11, "rev-vdW-DF2_prefactor_over_the_top_at_300_°C_per_s": "1.3e+10", "log10_rate_constant_per_s": {"rev-vdW-DF2": [6.2, 6.9, 7.4], "r²SCAN+rVV10": [6.5, 7.1, 7.6], "optB88-vdW": [5.5, 6.3, 6.9], "RPBE": [1.4, 2.9, 4.0], "range": [5.1, 4.2, 3.6], "range_without_RPBE": [1.0, 0.8, 0.7]}}, "backward": "In every method its free energy only falls, so it's at the theory's ceiling of kT/h, about 1e13 per s."}, "in_rev-vdW-DF2": {"apart": {"Me-amd*": "N to 1 Ir (×2)", "H2O*": "O to 1 Ir", "HMe-amd*": "N to 2 Ir; C to 1 Ir; N to 1 Ir", "OH*": "O to 2 Ir"}, "along_the_path": {"before": {"eV_against_the_top_on_the_structures_mesh": -0.02, "parting_O16–H18_Å": 1.05, "forming_N11–H18_Å": 1.63, "bonded": "N to 2 Ir; C to 1 Ir; N to 1 Ir; O to 1 Ir"}, "top": {"eV_against_the_top_on_the_structures_mesh": 0.0, "parting_O16–H18_Å": 1.16, "forming_N11–H18_Å": 1.39, "bonded": "N to 2 Ir; C to 1 Ir; N to 1 Ir; O to 1 Ir"}, "after": {"eV_against_the_top_on_the_structures_mesh": -0.25, "parting_O16–H18_Å": 1.8, "forming_N11–H18_Å": 1.05, "bonded": "N to 2 Ir; C to 1 Ir; N to 1 Ir; O to 1 Ir"}}, "at_the_top": {"bonds_to_the_slab_Å": {"N5–Ir(s)": [2.06, 2.21], "C6–Ir(s)": [2.11], "N11–Ir(s)": [2.13], "O16–Ir(s)": [2.15]}, "own_bonds_Å": {"C1–N5": 1.48, "N5–C6": 1.48, "C6–C7": 1.52, "C6–N11": 1.49, "N11–C12": 1.47, "O16–H18": 1.16}, "bader_charge_e": -0.53, "bader_charges_e": {"C1": 0.3, "N5": -0.9, "C6": 0.46, "C7": 0.02, "N11": -0.95, "C12": 0.31, "O16": -1.06}, "work_function_eV": {"clean": 5.75, "with_it": 4.35}, "d_band_centre_of_the_bonded_atoms_when_clean_eV": -2.13, "largest_move_of_a_slab_atom_Å": 0.16, "wavenumbers_cm-1": "650i 122 131 148 161 185 211 254 278 291 302 329 348 354 374 393 509 536 554 606 652 771 812 854 998 1018 1044 1064 1075 1082 1107 1124 1170 1304 1346 1375 1387 1408 1411 1420 1423 1437 1444 1616 2887 2913 2917 2957 2986 2998 3003 3009 3037 3619", "structure_Å": "C1 0.00 0.00 2.85; H2 0.09 1.04 2.52; H3 0.84 -0.23 3.53; H4 -0.96 -0.12 3.38; N5 0.04 -0.89 1.68; C6 -0.22 -2.33 1.95; C7 0.63 -2.88 3.08; H8 0.60 -3.98 3.09; H9 1.67 -2.58 2.91; H10 0.31 -2.51 4.06; N11 -1.69 -2.58 2.06; C12 -2.07 -3.64 3.01; H13 -1.79 -3.37 4.04; H14 -3.16 -3.77 2.95; H15 -1.61 -4.61 2.75; O16 -3.43 -0.73 2.18; H17 -4.25 -1.12 2.56; H18 -2.59 -1.53 2.23; Ir(s) -1.05 -0.49 -0.03; Ir(s) 1.61 -0.60 0.15; Ir(s) 0.32 -3.01 0.03; Ir(s) -2.37 -2.97 0.08; Ir(s) -3.80 -0.58 0.07"}}, "notes_on_the_results": {"doubts": ["The minimum just after the top lies 0.30 eV below the products apart, so the way back from there is that much higher."]}, "run_times": ["a search for a fragment's poses with the learned potential PET-MAD (111 atoms): 631 s on 16 vCPUs (AMD EPYC).", "a search for a step's saddles with the learned potential PET-MAD (114 atoms): 1,765 s on 16 vCPUs (AMD EPYC).", "rev-vdW-DF2 search for a saddle and its ends in our DFT code, with the learned potential PET-MAD choosing the steps (114 atoms): 8,354 s on 16 vCPUs (AMD EPYC).", "rev-vdW-DF2 relaxation of a slab in our DFT code (96 atoms): 58 s on 16 vCPUs (AMD EPYC).", "rev-vdW-DF2 single point on a slab in our DFT code, with a search for lower electronic states, 3 runs (96 to 114 atoms): 37 to 622 s each on 16 vCPUs (AMD EPYC).", "r²SCAN+rVV10 single point on a slab in our DFT code, with a search for lower electronic states, 2 runs (96 to 114 atoms): 276 to 518 s each on 16 vCPUs (AMD EPYC).", "optB88-vdW single point on a slab in our DFT code, with a search for lower electronic states, 2 runs (96 to 114 atoms): 70 to 111 s each on 16 vCPUs (AMD EPYC).", "RPBE single point on a slab in our DFT code, with a search for lower electronic states, 2 runs (96 to 114 atoms): 52 to 115 s each on 16 vCPUs (AMD EPYC).", "searches for saddles and their ends with a learned potential, and not DFT (114 atoms): 21 s on one shared H100.", "rev-vdW-DF2 force constants of an adsorbate by finite differences in our DFT code, 3 runs (114 atoms): 1,090 to 2,701 s each on 16 vCPUs (AMD EPYC, Intel Xeon)."]}